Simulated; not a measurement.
{"material": "amorphous Ta₇₆Zr₂₄ oxide", "family": "optical oxide films and glasses", "design": {"base": "Ta", "second": "Zr", "second_percent": 24, "third": null, "third_percent": 0, "fourth": null, "fourth_percent": 0}, "nominal_atomic_percent": {"O": 70.41, "Ta": 22.49, "Zr": 7.1}, "method": "One cell of this glass, which learned potentials quenched from the melt and DFT then relaxed. One cell's values scatter about the glass's. Springs kept the hot anions from pairing. So fast a quench leaves more disorder than a real glass has, and the composition may really crystallise or unmix. VASP then calculated the cells in r²SCAN+rVV10 at one k-point, without spin. A cell counts as relaxed if no force is over 0.15 eV/Å. A learned potential proposes how the ions follow a strain or a field, and directions in which it slides are pinned. That can leave one cell's modulus a fifth too high. The moduli are Voigt's averages, an upper bound. Neighbours are counted within 1.32 times the cation's usual distance to its three nearest anions, and their means are over the cations. The mean bond length averages each kind of bond's median. The formation energy is from the elements' crystals and molecules, whose runs had their own cutoff and k-meshes, with no correction. The electrons' responses are plain r²SCAN's. The spectrum is of independent electrons on a finer mesh, with the empty bands raised by HSE06's shift. Tauc's line is fitted where α is 30,000 to 200,000 per cm, and no gap is given where it ends well below the cells' lowest transitions. The index is at 633 nm, from ε∞ in a finite field, with that spectrum's dispersion.", "check_against_measurements": {"summary": "Against measurements on dense films and bulk glasses of oxides and oxynitrides, this method's mean error, and its root-mean-square error in a change, were: density 1% low and 5% (45 cases); Young's modulus 18% low and 21% (29 cases); index 1% high and 3% (34 cases); dielectric constant κ 3% low and 37% (76 cases); Tauc gap 13% low and 23% (31 cases, and 1 with no value). Over amorphous materials of all sorts, they were 1% high and 2% for 50 bond lengths, and 1% high and 13% for 53 coordination numbers. No formation energy or thermal conductivity was compared.", "properties": {"density": {"bar": "met", "least_change_taken_as_resolved": "12%"}, "Young's modulus": {"bar": "missed, with an error in a change of 21% (23% among films), against a bar of 11% and 64% for predicting no change", "least_change_taken_as_resolved": "26%"}, "refractive index": {"bar": "missed, with an error in a change of 4.1% among films, against a bar of 3.5% and 19% for predicting no change", "least_change_taken_as_resolved": "7%"}, "dielectric constant κ": {"bar": "missed, with an error in a change of 37% (45% among films), against a bar of 15% and 90% for predicting no change", "least_change_taken_as_resolved": "57%"}, "Tauc gap": {"bar": "missed, with an error in a change of 23%, against a bar of 9% and 39% for predicting no change", "least_change_taken_as_resolved": "26%"}, "mean bond length": {"bar": "missed, with an error in a change of 2.7% among films, against a bar of 2% and 22% for predicting no change", "least_change_taken_as_resolved": "4%"}, "mean coordination number": {"bar": "missed, with an error in a change of 13% (15% among films), against a bar of 10% and 69% for predicting no change", "least_change_taken_as_resolved": "17%"}}}, "atoms_in_the_cell": {"O": 69, "Ta": 22, "Zr": 7}, "density_g_per_cm3": 6.798, "youngs_modulus_gpa": 82.09, "mean_coordination": 5.552, "mean_bond_length_angstrom": 1.992, "formation_energy_ev_per_atom": -3.126, "bulk_modulus_gpa": 68.638, "shear_modulus_gpa": 31.557, "failures": [], "structure_from_the_learned_potential": {"cubic_cell_side_angstrom": 11.216, "positions_angstrom": {"O": [[2.695, 4.798, 9.669], [5.849, 9.471, 0.288], [7.598, 0.439, 10.404], [3.034, 0.853, 3.452], [10.173, 8.971, 7.123], [7.463, 10.061, 5.555], [5.952, 5.671, 6.456], [4.734, 3.438, 8.423], [2.231, 7.267, 3.747], [3.258, 4.505, 1.335], [6.045, 9.35, 3.217], [0.431, 2.316, 3.265], [0.194, 0.122, 1.207], [4.709, 11.205, 9.915], [5.88, 4.073, 2.707], [9.682, 2.777, 8.228], [7.825, 5.584, 4.063], [3.633, 9.588, 2.176], [0.856, 7.302, 8.551], [2.978, 2.259, 9.881], [9.718, 6.379, 8.011], [6.735, 5.513, 9.015], [10.158, 1.868, 10.769], [1.538, 8.862, 6.272], [6.274, 6.853, 1.792], [10.336, 5.532, 5.596], [0.595, 3.984, 0.016], [10.433, 5.44, 3.081], [8.583, 7.364, 10.867], [0.568, 0.144, 5.902], [1.43, 6.214, 6.297], [2.273, 1.721, 7.517], [4.106, 10.958, 7.1], [6.472, 1.315, 7.446], [0.213, 3.135, 5.912], [5.544, 4.918, 0.041], [3.805, 9.669, 4.823], [4.402, 6.903, 9.073], [5.572, 0.428, 4.932], [3.836, 7.204, 6.442], [1.728, 4.591, 4.067], [5.522, 8.881, 7.068], [6.788, 2.938, 5.303], [5.459, 0.413, 1.922], [2.207, 1.928, 1.123], [7.581, 10.409, 7.976], [2.204, 8.161, 0.156], [0.784, 3.358, 8.62], [9.294, 4.831, 10.258], [10.251, 0.354, 8.689], [7.913, 0.757, 3.466], [3.117, 4.394, 6.496], [7.532, 2.926, 9.414], [9.355, 3.161, 4.1], [8.578, 10.053, 1.477], [9.137, 1.222, 6.365], [8.332, 7.594, 5.614], [4.442, 5.633, 4.033], [8.901, 7.986, 2.912], [7.453, 7.725, 8.212], [10.891, 7.875, 4.94], [2.94, 9.292, 8.542], [10.368, 9.478, 10.582], [9.868, 10.248, 4.317], [1.31, 10.058, 3.302], [5.563, 2.23, 11.021], [3.825, 7.127, 1.717], [0.25, 8.078, 1.81], [1.424, 11.153, 9.894]], "Ta": [[2.383, 3.538, 0.001], [5.94, 3.682, 9.829], [10.922, 0.003, 10.507], [2.776, 5.813, 5.002], [11.14, 7.117, 6.863], [11.098, 4.043, 4.302], [6.022, 10.926, 6.693], [5.625, 6.99, 7.689], [2.799, 3.537, 8.126], [2.082, 8.281, 2.137], [3.408, 9.071, 6.539], [8.338, 8.923, 6.92], [5.308, 8.464, 1.716], [10.483, 3.433, 9.845], [8.262, 1.912, 4.85], [4.543, 10.989, 3.487], [1.35, 0.978, 2.449], [0.333, 9.789, 4.917], [4.966, 5.352, 1.771], [9.387, 6.614, 4.171], [5.96, 0.34, 0.024], [8.447, 6.288, 9.379]], "Zr": [[3.085, 0.309, 8.869], [6.224, 4.721, 4.665], [2.517, 7.583, 9.542], [0.036, 1.673, 7.175], [9.634, 8.488, 0.976], [8.107, 9.96, 3.397], [8.259, 1.194, 8.541]]}}, "structure_relaxed_by_dft": {"cubic_cell_side_angstrom": 11.182, "positions_angstrom": {"O": [[2.692, 4.812, 9.64], [5.847, 9.414, 0.276], [7.624, 0.427, 10.372], [3.013, 0.867, 3.423], [10.181, 9.022, 7.03], [7.447, 10.065, 5.547], [5.954, 5.666, 6.421], [4.74, 3.418, 8.395], [2.231, 7.263, 3.779], [3.217, 4.482, 1.371], [5.999, 9.315, 3.227], [0.417, 2.32, 3.228], [0.149, 0.079, 1.216], [4.742, 11.159, 9.857], [5.853, 3.999, 2.712], [9.678, 2.78, 8.184], [7.78, 5.554, 4.043], [3.621, 9.57, 2.166], [0.858, 7.292, 8.534], [2.994, 2.264, 9.845], [9.662, 6.453, 7.958], [6.701, 5.498, 8.98], [10.114, 1.855, 10.736], [1.515, 8.769, 6.262], [6.239, 6.807, 1.813], [10.284, 5.496, 5.566], [0.585, 3.99, 0.028], [10.401, 5.413, 3.042], [8.481, 7.358, 10.854], [0.608, 0.133, 5.89], [1.408, 6.144, 6.278], [2.285, 1.715, 7.499], [4.082, 10.93, 7.082], [6.452, 1.344, 7.455], [0.241, 3.118, 5.876], [5.507, 4.881, 0.053], [3.751, 9.666, 4.812], [4.408, 6.913, 9.073], [5.554, 0.44, 4.922], [3.822, 7.171, 6.425], [1.739, 4.58, 4.045], [5.487, 8.869, 7.029], [6.781, 2.904, 5.325], [5.454, 0.404, 1.914], [2.165, 1.899, 1.081], [7.559, 10.393, 7.956], [2.209, 8.213, 0.16], [0.803, 3.359, 8.608], [9.291, 4.87, 10.201], [10.245, 0.346, 8.651], [7.883, 0.748, 3.423], [3.165, 4.383, 6.46], [7.566, 2.934, 9.446], [9.32, 3.147, 4.093], [8.516, 10.03, 1.456], [9.131, 1.201, 6.346], [8.294, 7.602, 5.583], [4.436, 5.619, 3.979], [8.86, 7.964, 2.9], [7.41, 7.734, 8.192], [10.845, 7.836, 4.906], [2.923, 9.265, 8.51], [10.327, 9.413, 10.521], [9.846, 10.233, 4.277], [1.307, 10.008, 3.28], [5.574, 2.195, 10.988], [3.78, 7.092, 1.714], [0.238, 8.02, 1.809], [1.441, 11.117, 9.925]], "Ta": [[2.375, 3.538, 0.006], [5.936, 3.665, 9.815], [10.877, 11.166, 10.475], [2.79, 5.791, 5.007], [11.128, 7.123, 6.836], [11.075, 4.023, 4.256], [5.998, 10.919, 6.694], [5.614, 6.978, 7.668], [2.807, 3.532, 8.103], [2.062, 8.262, 2.155], [3.389, 9.044, 6.533], [8.336, 8.923, 6.894], [5.275, 8.424, 1.71], [10.447, 3.432, 9.826], [8.242, 1.877, 4.834], [4.523, 10.96, 3.477], [1.327, 0.958, 2.431], [0.325, 9.749, 4.915], [4.936, 5.311, 1.809], [9.349, 6.571, 4.153], [5.984, 0.305, 0.024], [8.395, 6.305, 9.347]], "Zr": [[3.084, 0.308, 8.868], [6.193, 4.666, 4.664], [2.513, 7.545, 9.547], [0.064, 1.678, 7.154], [9.587, 8.462, 0.967], [8.063, 9.921, 3.386], [8.255, 1.211, 8.519]]}}, "run_times": ["melt and quench on the learned potential PET-MAD-S 1.6 (with VASP's single points, to correct its pressure), 6 runs (98 atoms): 6,289 to 7,630 s each on 4 vCPUs (AMD EPYC, Intel Xeon).", "r²SCAN+rVV10 relaxation in VASP, 6 runs (98 atoms): 571 to 1,982 s each on 16 vCPUs (AMD EPYC).", "r²SCAN response to a field in VASP, 4 runs (98 atoms): 2,167 to 2,618 s each on 16 vCPUs (AMD EPYC).", "r²SCAN+rVV10 force constants in VASP, 4 runs (98 atoms): 397 to 826 s each on 16 vCPUs (AMD EPYC, Intel Xeon).", "r²SCAN+rVV10 elastic constants in VASP, 6 runs (98 atoms): 988 to 1,693 s each on 16 vCPUs (AMD EPYC, Intel Xeon).", "HSE06 levels in VASP, 4 runs (98 atoms): 252 to 297 s each on 16 vCPUs (AMD EPYC).", "r²SCAN optical spectrum in VASP, 4 runs (98 atoms): 672 to 1,250 s each on 16 vCPUs (AMD EPYC, Intel Xeon).", "r²SCAN response to a field in VASP (again, by damped steps, as the Born charges had missed their sum rule) (98 atoms): 3,393 s on 16 vCPUs (AMD EPYC)."]}